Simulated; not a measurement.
{"material": "A free film of polar orthorhombic (Pca2₁) HfO2 with (001) faces, 6 layers of cations thick, at its crystal's own lattice, with 1 × (3 O replaced by 2 N) on each face of the cell", "series": ["A free film of polar orthorhombic (Pca2₁) HfO2 with (001) faces, 6 layers of cations thick, at its crystal's own lattice, with both faces ended alike. What changes is the ending.", "A free film of HfO2 with faces that come from the fluorite cube's {100}, 6 layers of cations thick, at its crystal's own lattice, with 1 × (3 O replaced by 2 N) on each face of the cell. What changes is the phase and its face.", "A free film of a compound in the phase polar orthorhombic (Pca2₁) with (001) faces, 6 layers of cations thick, at its crystal's own lattice, with 1 × (3 O replaced by 2 N) on each face of the cell. What changes is the compound."], "method": "Plane-wave PAW DFT in VASP 6.6.1, with static nuclei and a 600 eV cutoff, on a neutral periodic film of Hf12O18N4 with 14 Å of vacuum and a dipole correction. It was cut from the crystal's r²SCAN+rVV10 structure (indexed on a cell of 5.225, 5.015 and 5.038 Å at 90.0°, 90.0° and 90.0°), with a face of 5.015 × 5.225 Å at 90.0°. Energies are on a 2×2 k-mesh that is shifted off Γ. Levels are on a 2×2 one with Γ, which can miss a band's edge, and so are HSE06's energies, as differences from r²SCAN+rVV10's. One-shot HSE06 is HSE06's energy and levels on r²SCAN+rVV10's orbitals, without self-consistency. There is no vibrational energy, substrate or electrode. The learned potential PET-MAD, with an electrostatic term of ours, relaxed 1351 arrangements of a face on 1 cut of the crystal, with the inside held, and then 48 whole films. It also relaxed 1 start made from the forms that like films take at another thickness or strain, in a smaller cell or in a like compound. With steps from PET-MAD, r²SCAN+rVV10 relaxed 4 structures, and this is the lowest. The others ended +0.18, +0.18 and +0.18 eV from it. One that only DFT keeps may have little or no barrier against leaving its phase. No larger cell was searched, and no other phase unless this film or a like one fell into it. Every atom was free, with no symmetry. The other functionals' values are single points on that structure and on its crystal's. By our own marks, a film keeps its phase if at most a twentieth of its middle layers' bonds break, as few are new, and as vectors they lie within 0.35 Å of the crystal's on average. A bond that moves by over 1.2 Å counts as broken.", "known_errors": ["We have no measured energy for this sort of ending.", "The crystals' ionisation energies in HSE06, one-shot or self-consistent, against 9 from photoemission on oxides and GaN: 7% off on average (our mark is 10%), and 3 are too large in size; the changes between them are 71% off (mark 50%), and 24 of 27 go the right way. This missed our marks.", "A search with twice the effort, from another seed, found a lower form, by over 0.02 J/m², in 3 of 34 films with an ending or moved ions that keep their phase. The largest gain was 0.09 J/m², or 8% of their mean surface energy.", "The records give the forms so found, but a film with no such start may have missed as much.", "In PBEsol, Quantum ESPRESSO's energies for each area differ from VASP's by 1.1% on average, in 82 of our bare films.", "On average over the 348 of our bare HfO2 films that had both, one-shot HSE06 differs from self-consistent HSE06 by 0.3% in the energy for each area, +0.05 eV (+0.6%) in the ionisation energy and +0.13 eV (+2.5%) in the gap.", "Another code, our DFT code, with its own PAW files, puts the polar, antipolar and tetragonal crystals' r²SCAN+rVV10 energies over the monoclinic's within 2.1 meV per cation of VASP's, and within 3.5%."], "doubts": ["Some of these results are doubtful; see the notes after them."], "thickness_at_the_crystal's_density_nm": 1.51, "r²SCAN+rVV10_phase": "Of the 42 bonds that its middle has as cut, it has broken 5, and it has made 4 new. As vectors they lie 0.71 Å from the crystal's. The coordination there is 6.8. So it has left its phase, as it was cut. Of the compound's crystals that we calculated, each turned and strained to fit, the nearest to its middle is monoclinic (P2₁/c), with the atoms a root-mean-square 0.21 Å off, and the next is non-polar orthorhombic (Pbcn), at 0.38 Å. That is no close fit.", "energies": {"about": "The film's energy over that of its crystal and the gases, for the area of its two faces, so it's their mean. The cell takes up 4 NH3 and gives off 6 H2O, as free molecules at 0 K.", "excess_energy_J_per_m2": {"r²SCAN+rVV10": 5.455, "r²SCAN": 5.099, "PBEsol": 4.646, "LDA": 5.159, "one-shot HSE06": 4.604, "HSE06": 4.592, "spread_as_percent_of_the_main_value": 16}, "the_compound's_usual_phase": "monoclinic (P2₁/c)", "the_film's_energy_over_that_phase's_crystal_and_the_gases_meV_per_cation": {"r²SCAN+rVV10": 1531.5, "r²SCAN": 1451.5, "PBEsol": 1326.3, "LDA": 1454.8, "one-shot HSE06": 1326.8, "HSE06": 1324.1}, "its_own_crystal's_part_of_that_meV_per_cation": {"r²SCAN+rVV10": 44.8, "r²SCAN": 61.7, "PBEsol": 60.0, "LDA": 48.6, "one-shot HSE06": 71.9, "HSE06": 72.4}, "coverage": "3.82 × (3 O replaced by 2 N) per nm²", "energy_of_the_change_from_the_bare_film_eV": {"for": "each (3 O replaced by 2 N)", "r²SCAN+rVV10": 5.828, "r²SCAN": 5.772, "PBEsol": 5.149, "LDA": 5.475, "one-shot HSE06": 5.268, "HSE06": 5.26, "methods_agree_on_the_sign": "yes"}}, "r²SCAN+rVV10_stress": {"about": "The film's stress beyond its crystal's, as the mean of its two faces. It's positive where a face would shrink, and x is along the cell's first axis.", "excess_stress_N_per_m": {"xx": -4.44, "yy": 0.59, "xy": -0.88}}, "r²SCAN+rVV10_polarisation": {"the_crystal's_bound_charge_by_formal_charges": "0.91 e on each face of the cell (56 μC/cm²), positive on the bottom"}, "levels_eV": {"the_top's_vacuum_over_the_bottom's": {"r²SCAN+rVV10": -1.38, "r²SCAN": -1.39, "PBEsol": -1.31, "LDA": -1.3, "HSE06": -1.44}, "about_the_edges": "Against the vacuum beside each face. The film's own edges are its last filled and first empty levels, wherever in the film they lie.", "the_film's_own_edges": {"r²SCAN+rVV10": {"top": {"ionisation_energy": 5.62, "electron_affinity": 2.61}, "bottom": {"ionisation_energy": 7.0, "electron_affinity": 3.99}, "gap": 3.0}, "one-shot HSE06": {"top": {"ionisation_energy": 6.24, "electron_affinity": 2.33}, "bottom": {"ionisation_energy": 7.62, "electron_affinity": 3.71}, "gap": 3.91}, "HSE06": {"top": {"ionisation_energy": 6.18, "electron_affinity": 2.35}, "bottom": {"ionisation_energy": 7.62, "electron_affinity": 3.79}, "gap": 3.83}}}, "r²SCAN+rVV10_structure": {"about": "Coordinations are Hoppe's effective ones, with their weighted bond lengths. An anion's charge is Bader's, with its hydrogens'. A face's anions are those down to 1.2 Å under its outer layer of cations.", "space_group_within_0.05_A": "P1", "its_cut_leaves_two_like_faces": false, "the_crystal": {"coordination": 6.8, "bond_A": 2.131, "bader_charge_e": 2.66, "anions": ["4 O on 3 cations at 2.10 Å, -1.32 e", "4 O on 4 cations at 2.17 Å, -1.34 e"]}, "layers_of_cations_from_the_top": {"coordination": [4.8, 6.2, 6.8, 6.8, 5.9, 4.9], "bond_A": [2.055, 2.123, 2.125, 2.129, 2.115, 2.083], "bader_charge_e": [2.43, 2.53, 2.65, 2.66, 2.56, 2.46]}, "spacings_between_them_A": [2.237, 2.588, 2.615, 2.598, 2.421], "their_changes_from_the_crystal's_percent": [-11.2, 2.7, 3.8, 3.1, -3.9], "each_face's_anions_and_any_foreign_ones_inside": {"top": ["1 N on 4 cations at 2.12 Å, -1.69 e", "1 O on 2 cations at 2.00 Å, -1.27 e", "2 O on 3 cations at 2.11 Å, -1.32 e"], "bottom": ["2 N on 4 cations at 2.19 Å, -1.73 e", "2 O on 2 cations at 2.02 Å, -1.29 e"], "inside": ["1 N on 4 cations at 2.07 Å, -1.62 e"]}, "cell_A": [[5.015, 0.0, 0.0], [0.0, 5.225, 0.0], [0.0, 0.0, 28.9]], "fractional_positions": {"O": "0.5107 0.6454 0.7575; 0.9399 0.2424 0.7050; 0.0694 0.7586 0.6931; 0.0711 0.5373 0.6158; 0.5061 0.1709 0.5918; 0.9960 0.0760 0.5904; 0.4671 0.6988 0.5700; 0.9628 0.6459 0.5238; 0.5062 0.2627 0.5041; 0.0124 0.1752 0.4989; 0.5500 0.7959 0.4775; 0.0363 0.7481 0.4294; 0.5015 0.3630 0.4156; 0.0018 0.2689 0.4108; 0.4533 0.8918 0.3842; 0.9787 0.3934 0.3287; 0.4761 0.8795 0.2641; 0.9743 0.3746 0.2425", "Hf": "0.7150 0.8771 0.7152; 0.2951 0.4500 0.7112; 0.7615 0.3280 0.6418; 0.2909 0.8717 0.6298; 0.2182 0.3907 0.5542; 0.7153 0.9550 0.5383; 0.7962 0.4861 0.4638; 0.2924 0.0492 0.4477; 0.2257 0.5756 0.3716; 0.7347 0.1357 0.3602; 0.2015 0.1453 0.2823; 0.7492 0.6089 0.2819", "N": "0.4610 0.1237 0.6817; 0.5599 0.6345 0.6653; 0.9724 0.8800 0.3219; 0.4797 0.3722 0.3193"}}, "notes_on_the_results": {"doubts": ["This film has left the phase that it was cut from, so its values are those of what it became, and its energy for each area isn't that phase's surface energy. ", "The bare film leaves this phase, so the energy of the change from it includes that, and is only rough. "]}, "run_times": ["a crystal's r²SCAN+rVV10 relaxation in VASP, with steps from PET-MAD, 6 runs (12 atoms): 264 to 519 s each on 8 vCPUs (AMD EPYC).", "a search of the faces with the learned potential PET-MAD, 5 runs (34 to 36 atoms): 264 to 871 s each on 16 vCPUs (AMD EPYC, Intel Xeon).", "a film's r²SCAN+rVV10 relaxation in VASP, with steps from PET-MAD, 15 runs (34 to 36 atoms): 329 to 2,207 s each on 16 vCPUs (AMD EPYC, Intel Xeon).", "relaxations with the learned potential PET-MAD, 3 runs (34 to 36 atoms): 33 to 85 s each on 8 vCPUs (Intel Xeon).", "a film's single points in VASP, in r²SCAN+rVV10, r²SCAN, PBEsol and the LDA, with Bader's charges by critic2, 2 runs (34 to 36 atoms): 367 to 592 s each on 16 vCPUs (AMD EPYC).", "a film's one-shot HSE06 single point in VASP, after one in r²SCAN+rVV10, 2 runs (34 to 36 atoms): 302 to 318 s each on 16 vCPUs (AMD EPYC).", "a film's HSE06 single point in VASP, after one in r²SCAN+rVV10, 2 runs (34 to 36 atoms): 1,267 to 1,653 s each on 32 vCPUs (AMD EPYC).", "a crystal's single points in VASP, in r²SCAN+rVV10, r²SCAN, PBEsol and the LDA, with Bader's charges by critic2, 2 runs (12 atoms): 144 to 257 s each on 8 vCPUs (AMD EPYC).", "a crystal's one-shot HSE06 single point in VASP, after one in r²SCAN+rVV10, 3 runs (12 atoms): 109 to 135 s each on 8 vCPUs (AMD EPYC).", "a crystal's HSE06 single point in VASP, after one in r²SCAN+rVV10 (12 atoms): 427 s on 16 vCPUs (AMD EPYC).", "a crystal's HSE06 single point in VASP, after one in r²SCAN+rVV10, 2 runs (12 atoms): 583 to 599 s each on 32 vCPUs (AMD EPYC).", "a crystal's r²SCAN+rVV10 relaxation in VASP, with steps from PET-MAD, 3 runs (12 to 24 atoms): 415 to 482 s each on 16 vCPUs (AMD EPYC).", "a crystal's single points in VASP, in r²SCAN+rVV10, r²SCAN, PBEsol and the LDA, with Bader's charges by critic2 (12 atoms): 176 s on 16 vCPUs (AMD EPYC).", "a film's relaxation in VASP, with steps from PET-MAD, with no result: 3,354 s on 16 vCPUs (Intel Xeon).", "a molecule's r²SCAN+rVV10 relaxation in VASP, and its single points in the other functionals, 2 runs (3 to 4 atoms): 344 to 457 s each on 16 vCPUs (AMD EPYC, Intel Xeon)."]}